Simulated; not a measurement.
{"formula": "K3InP2", "space_group": "Ibam", "property": "electronic permittivity and Born charges", "method": {"name": "HSE06 perturbation theory, with the ions held, on the structure from r²SCAN+rVV10", "program": "dft", "known_error": "In our tests of HSE06 on 19 crystals without moments, the electronic permittivity was typically 2% from the measured one, and at worst 35% too low."}, "notes": ["The indices and the reflectance, at normal incidence, hold well below the gap and above the vibrations, and the polarisability is by Clausius and Mossotti's relation. A single permittivity is a mean over directions, and the single index and the reflectance follow from the mean electronic permittivity. The principal indices are listed lowest first, and the birefringence is their spread.", "Tensors have x along a and y in the plane of a and b, and a Born tensor is that of the atom at its site's listed position, with a row for each direction of the field. An element's sites are numbered in the structure's order.", "The structure's stability wasn't tested in HSE06.", "The remaining notes are on the crystal's structure and ground state.", "The gap in r²SCAN+rVV10 is typically 20 to 30% too narrow, by our tests."], "caution": "Some of these results are doubtful; see the notes after them.", "values": {"electronic_permittivity": 5.56, "refractive_index": 2.36, "principal_refractive_indices": [2.24, 2.299, 2.522], "birefringence": 0.282, "reflectance_below_the_gap": 0.163, "electronic_polarisability_Å3_per_formula_unit": 26.6, "electronic_permittivity_tensor": [[5.29, 0, 0], [0, 5.02, 0], [0, 0, 6.36]], "born_charges_e": [{"site": "K1", "mean": 0.86, "tensor": [[1.41, 0, 0], [0, 0.42, 0], [0, 0, 0.76]]}, {"site": "K2", "mean": 1.16, "tensor": [[0.97, -0.33, 0], [-0.18, 1.36, 0], [0, 0, 1.13]]}, {"site": "In", "mean": 2.14, "tensor": [[1.53, 0, 0], [0, 1.3, 0], [0, 0, 3.58]]}, {"site": "P", "mean": -2.66, "tensor": [[-2.44, -0.6, 0], [-0.61, -2.22, 0], [0, 0, -3.3]]}]}, "structure": {"cell": {"a": 7.57, "b": 14.45, "c": 6.755}, "sites": [["K", "4a", 0, 0, 0.25], ["K", "8j", 0.207, 0.3174, 0], ["In", "4b", 0.5, 0, 0.25], ["P", "8j", 0.1905, 0.5982, 0]], "relaxed_in": "r²SCAN+rVV10", "starting_structure": "a calculated one from the Materials Project"}, "ground_state": {"method": "r²SCAN+rVV10", "program": "dft", "energy_above_hull_meV_per_atom": 0, "magnetic_order": "none"}, "notes_on_the_results": {"notes": ["Those differ slightly, which adds to the error of any difference between the runs, and can by itself fail a check.", "The field's k-mesh was a little too coarse. So HSE06's response is corrected by two thirds of the change that r²SCAN shows from that mesh to a converged one, since HSE06's electronic permittivity changed by about that share in our tests. Uncorrected, the mean electronic permittivity is 5.47.", "Where the gap without exact exchange is narrow or closed, as it is here, HSE06's electronic permittivity can be far off."]}, "run_times": {"this_property": ["HSE06 single point (12 atoms, 32 k-points): 16 s on 16 vCPUs (AMD EPYC).", "HSE06 DFPT permittivity and Born charges with their ground state (12 atoms, 32 k-points): 23 min on 32 vCPUs (AMD EPYC).", "r²SCAN DFPT permittivity and Born charges with their ground state (12 atoms, 32 k-points): 95 s on 16 vCPUs (AMD EPYC).", "r²SCAN DFPT permittivity and Born charges with their ground state (12 atoms, 72 k-points, further k-points of its own for the field's response): 57 s on 16 vCPUs (AMD EPYC).", "Together these used 13 vCPU-hours."]}}